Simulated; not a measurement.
{"material": "amorphous SiO₂/largely crystalline HfO₂ with an oxide layer of 75% Nb and 25% Ba", "family": "dipole layers between amorphous silica and largely crystalline hafnia", "design": {"dopant": "Nb", "codopant": "Ba", "share": 25}, "added_cations_1e14_per_cm2": {"Ba": 1.81, "Nb": 5.44}, "method": "Learned potentials made this structure. NEP89 quenched the two films, and PET-MAD relaxed them, and then, with every mass set to 25 u, melted the middle of the stack at 5000 K, held it at 3200 K for 4.5 ps, cooled it to 1400 K in 9 ps and then to 100 K, and relaxed it. r²SCAN at 500 eV (PAW, Γ point, dipole correction) then relaxed it for up to 12 steps, towards 0.12 eV/Å. Atoms tagged 0 stayed where the potentials put them, and those tagged 2 moved as one body. The undoped stacks' and crystalline oxides' values were calculated beforehand in the DFT code, with the same PAW files. A threshold shift is the vacuum step of a blank, which is the same stack with a layer of HfO₂, less this stack's.", "check_against_measurements": "This method missed its check: for six elements, differences between mean shifts were 0.32 V off, where 0.25 was allowed and predicting no change gives 0.44. That supports a large change's direction, and not its size. The other quantities are unchecked. No measured shift was compared for Ba. No measured shift was compared for Nb.", "limits": "There is no silicon channel, gate metal or fixed charge, and the layer was put at the interface by hand. The potentials have no explicit long-range electrostatics. PET-MAD's energies favour large dipoles more than r²SCAN's do, so it probably exaggerates differences between layers. The slab's free faces can set its gap. The melt's height is fixed by an assumed volume for each oxide, which the added thickness mostly repeats.", "note": "This is one small glass. Its step scatters from glass to glass by 0.6 to 1.2 V, depending on the layer, so only the mean of many is a prediction. A state's shares are as the DFT code divides it among the atoms, and another division would give other shares.", "zero_of_the_shifts": "The blank only adds HfO₂ to HfO₂, which should shift nothing, yet its vacuum step lies 0.26 ± 0.05 V from that of the stack with no layer, for an unknown cause. So the zero of these shifts is unsure by about that much, and those from the blank were mostly more negative than the measured ones.", "threshold_shift_of_all_cells_V": {"mean": -0.672, "standard_error": 0.066, "cells": 127, "mean_from_the_stack_with_no_layer": -0.406}, "r2SCAN": {"vacuum_step_hafnia_less_silica_eV": -0.801, "slab_gap_eV": 3.264, "highest_filled_state_shares": {"O": 0.95, "Si": 0.0, "Hf": 0.05, "Nb": 0.0, "Ba": 0.0}, "lowest_empty_state_shares": {"O": 0.34, "Si": 0.01, "Hf": 0.01, "Nb": 0.64, "Ba": 0.0}, "threshold_shift_V": -0.616, "largest_force_left_eV_per_angstrom": 0.087, "dopants": {"Ba": {"effective_coordination_number": 6.25, "oxygen_bond_angstrom": 2.737, "share_of_its_oxygens_on_Si": 0.29, "share_of_its_oxygens_on_Hf": 0.57}, "Nb": {"effective_coordination_number": 4.47, "oxygen_bond_angstrom": 1.906, "share_of_its_oxygens_on_Si": 0.33, "share_of_its_oxygens_on_Hf": 0.48}}, "Si_O_Si_bridges": 43, "oxygens_on_one_Si": 10, "O_O_bonds": 0}, "structure_from_the_learned_potentials": {"cell_angstrom": [10.5, 10.5, 30.0], "elements": "O O O O O O Si O O O O O Si Si O O Si O O Si O O Si Si O O O Si O Si Si O O O O O Si O O O Si O O Si Si Si O Si Si Si Si Si O O Si Si O O O O O Si O O Si O O O O O O O Hf O Hf Hf O Hf Hf Hf O Hf O O O O O O O Hf Hf O Hf Hf O O O O Hf O O O Hf O O O O Hf O O O O O Hf O O O Hf Hf Hf O Hf O O O Hf Hf O O O O O O O O O O Hf Hf O O O Hf O O O O Nb O O O Nb Nb Nb O O O Nb O Nb O O O O O Ba Ba O O", "tags": "1101110100001111010000111111010101100110101000101111100111111001100000012111212122221221212121112122112121121112211121111222212211221222212111221111111111111111111111111", "positions_angstrom": [[7.784, 5.641, 11.578], [2.236, 10.137, 16.208], [5.738, 10.232, 6.464], [5.246, 5.407, 17.312], [9.742, 4.349, 12.94], [4.952, 2.657, 13.59], [6.43, 6.566, 7.692], [10.29, 6.602, 11.781], [1.25, 0.537, 7.577], [0.655, 1.933, 5.457], [3.642, 8.702, 6.902], [6.142, 5.999, 9.214], [9.12, 5.785, 12.518], [4.653, 7.734, 10.666], [10.05, 1.325, 9.259], [5.026, 1.783, 10.15], [0.728, 7.141, 8.093], [2.334, 2.029, 9.472], [9.621, 7.134, 5.546], [8.644, 1.46, 8.431], [10.139, 5.967, 7.851], [3.02, 0.403, 5.784], [7.33, 7.423, 14.066], [3.53, 9.985, 12.284], [5.968, 8.72, 10.414], [7.63, 2.315, 9.428], [8.095, 10.245, 11.301], [3.442, 3.064, 14.074], [0.461, 9.756, 5.351], [6.448, 2.441, 10.53], [0.999, 1.764, 8.614], [7.074, 8.227, 12.684], [2.16, 6.698, 7.441], [0.786, 7.535, 9.664], [5.195, 6.397, 11.435], [4.944, 6.432, 6.978], [1.363, 0.512, 5.961], [6.033, 3.965, 10.754], [2.426, 10.282, 13.464], [7.773, 0.113, 8.205], [3.646, 1.101, 9.71], [8.379, 9.39, 6.035], [4.093, 7.241, 15.781], [7.14, 9.61, 7.092], [4.124, 10.233, 6.842], [3.674, 7.267, 7.613], [0.609, 3.801, 10.578], [10.28, 2.947, 6.442], [9.515, 10.458, 12.094], [7.4, 8.78, 11.172], [10.184, 7.872, 10.794], [6.373, 5.508, 10.753], [3.077, 0.19, 10.909], [0.056, 8.493, 7.498], [9.87, 8.713, 6.045], [5.874, 1.376, 13.182], [0.013, 9.292, 11.532], [8.584, 7.952, 10.378], [8.658, 2.697, 15.125], [8.784, 6.683, 13.847], [2.303, 3.154, 12.908], [9.252, 5.818, 6.494], [8.962, 2.128, 6.98], [6.862, 1.886, 12.012], [2.096, 0.552, 14.885], [9.746, 4.379, 5.85], [3.961, 7.389, 9.208], [6.796, 8.162, 7.755], [7.65, 5.815, 6.9], [4.055, 0.388, 8.335], [0.745, 3.134, 7.757], [3.71, 8.44, 11.803], [5.183, 6.564, 23.118], [8.692, 6.851, 20.896], [6.973, 3.001, 20.549], [6.404, 6.844, 16.741], [5.183, 2.68, 24.592], [6.919, 8.258, 20.521], [3.433, 3.976, 24.222], [5.288, 0.392, 19.231], [1.683, 2.681, 24.594], [6.934, 9.227, 24.219], [10.433, 0.197, 22.833], [6.933, 2.726, 22.637], [4.574, 9.694, 15.179], [5.186, 7.932, 24.59], [5.183, 10.373, 24.644], [1.726, 5.15, 17.202], [3.431, 2.726, 22.637], [1.708, 5.463, 19.221], [3.433, 9.227, 24.219], [8.727, 1.528, 20.938], [6.931, 3.976, 24.222], [10.393, 3.025, 20.501], [5.114, 9.352, 20.611], [10.47, 9.61, 18.876], [3.433, 0.198, 22.83], [7.029, 1.706, 18.999], [8.681, 6.563, 23.12], [10.437, 7.977, 22.633], [1.669, 1.52, 20.98], [6.951, 4.379, 19.007], [10.434, 9.224, 24.221], [7.055, 9.722, 19.083], [3.434, 5.449, 22.832], [3.445, 4.306, 19.065], [5.232, 1.541, 20.934], [1.683, 6.562, 23.117], [8.848, 9.317, 20.715], [1.66, 4.047, 20.739], [6.75, 6.95, 19.022], [8.684, 7.932, 24.59], [8.683, 10.373, 24.649], [5.121, 5.495, 19.375], [3.459, 6.808, 19.082], [1.593, 6.843, 20.929], [10.434, 2.724, 22.64], [8.743, 0.359, 19.232], [8.634, 5.594, 19.2], [3.44, 2.928, 20.531], [0.552, 1.07, 15.016], [5.184, 1.313, 23.119], [3.434, 7.976, 22.635], [1.683, 5.122, 24.645], [5.183, 5.122, 24.646], [3.438, 8.173, 20.509], [1.683, 1.313, 23.121], [8.684, 2.682, 24.594], [6.729, 0.876, 14.513], [5.169, 6.851, 21.022], [8.68, 5.122, 24.648], [6.932, 5.449, 22.832], [1.659, 9.326, 20.672], [6.937, 7.977, 22.634], [1.683, 7.931, 24.588], [6.936, 0.201, 22.831], [1.684, 10.372, 24.647], [1.661, 0.38, 19.32], [10.432, 3.976, 24.223], [5.198, 4.049, 20.834], [2.007, 7.682, 17.011], [5.524, 8.665, 17.274], [8.685, 1.314, 23.122], [10.431, 5.449, 22.834], [8.48, 0.289, 16.75], [3.416, 1.493, 19.069], [5.496, 0.81, 17.155], [10.455, 8.23, 20.414], [10.2, 1.43, 12.016], [3.032, 1.846, 15.062], [6.408, 6.303, 14.743], [3.455, 8.753, 16.821], [6.142, 10.064, 15.953], [0.512, 3.167, 12.148], [1.384, 6.367, 14.686], [7.416, 8.497, 15.346], [3.583, 4.406, 14.921], [9.144, 1.01, 15.15], [3.37, 9.516, 18.688], [2.666, 5.895, 15.797], [0.007, 1.628, 18.97], [8.672, 4.107, 20.802], [8.243, 6.091, 17.171], [10.4, 7.013, 18.983], [10.347, 4.478, 19.012], [10.103, 7.646, 16.201], [6.462, 3.278, 16.538], [4.962, 0.138, 12.695], [9.162, 10.238, 13.667]]}, "structure_after_r2SCAN": {"cell_angstrom": [10.5, 10.5, 30.0], "elements": "O O O O O O Si O O O O O Si Si O O Si O O Si O O Si Si O O O Si O Si Si O O O O O Si O O O Si O O Si Si Si O Si Si Si Si Si O O Si Si O O O O O Si O O Si O O O O O O O Hf O Hf Hf O Hf Hf Hf O Hf O O O O O O O Hf Hf O Hf Hf O O O O Hf O O O Hf O O O O Hf O O O O O Hf O O O Hf Hf Hf O Hf O O O Hf Hf O O O O O O O O O O Hf Hf O O O Hf O O O O Nb O O O Nb Nb Nb O O O Nb O Nb O O O O O Ba Ba O O", "tags": "1101110100001111010000111111010101100110101000101111100111111001100000012111212122221221212121112122112121121112211121111222212211221222212111221111111111111111111111111", "positions_angstrom": [[7.737, 5.488, 11.542], [2.148, 9.913, 16.108], [5.738, 10.232, 6.464], [5.122, 5.091, 17.142], [9.66, 4.157, 12.93], [4.949, 2.52, 13.554], [6.43, 6.566, 7.692], [10.247, 6.381, 11.691], [1.25, 0.537, 7.577], [0.655, 1.933, 5.457], [3.642, 8.702, 6.902], [6.142, 5.999, 9.214], [9.081, 5.595, 12.468], [4.64, 7.667, 10.669], [10.049, 1.307, 9.243], [5.006, 1.681, 10.193], [0.728, 7.141, 8.093], [2.345, 2.02, 9.457], [9.621, 7.134, 5.546], [8.644, 1.46, 8.431], [10.139, 5.967, 7.851], [3.02, 0.403, 5.784], [7.274, 7.21, 13.993], [3.465, 9.889, 12.228], [5.95, 8.652, 10.419], [7.616, 2.303, 9.417], [8.082, 10.117, 11.342], [3.415, 2.85, 14.015], [0.461, 9.756, 5.351], [6.421, 2.378, 10.514], [0.999, 1.764, 8.614], [7.035, 8.075, 12.652], [2.16, 6.698, 7.441], [0.778, 7.491, 9.667], [5.158, 6.313, 11.419], [4.944, 6.432, 6.978], [1.363, 0.512, 5.961], [5.942, 3.891, 10.684], [2.349, 10.149, 13.394], [7.773, 0.113, 8.205], [3.618, 1.052, 9.716], [8.379, 9.39, 6.035], [3.998, 6.972, 15.648], [7.14, 9.61, 7.092], [4.124, 10.233, 6.842], [3.674, 7.267, 7.613], [0.538, 3.578, 10.6], [10.28, 2.947, 6.442], [9.495, 10.267, 12.156], [7.384, 8.664, 11.165], [10.153, 7.718, 10.8], [6.323, 5.422, 10.726], [3.005, 0.094, 10.852], [0.056, 8.493, 7.498], [9.87, 8.713, 6.045], [5.856, 1.239, 13.115], [-0.018, 9.091, 11.613], [8.561, 7.835, 10.361], [8.592, 2.475, 15.086], [8.747, 6.513, 13.781], [2.278, 2.896, 12.851], [9.252, 5.818, 6.494], [8.962, 2.128, 6.98], [6.861, 1.811, 11.983], [2.05, 0.392, 14.831], [9.746, 4.379, 5.85], [3.961, 7.389, 9.208], [6.796, 8.162, 7.755], [7.65, 5.815, 6.9], [4.055, 0.388, 8.335], [0.745, 3.134, 7.757], [3.664, 8.344, 11.784], [5.055, 6.177, 22.939], [8.547, 6.484, 20.713], [6.843, 2.639, 20.383], [6.271, 6.545, 16.621], [5.054, 2.293, 24.412], [6.803, 7.899, 20.351], [3.305, 3.589, 24.042], [5.177, 0.024, 19.068], [1.555, 2.294, 24.414], [6.806, 8.84, 24.04], [10.305, -0.19, 22.654], [6.805, 2.34, 22.458], [4.481, 9.401, 14.987], [5.058, 7.545, 24.41], [5.055, 9.986, 24.464], [1.556, 4.886, 17.04], [3.303, 2.338, 22.457], [1.575, 5.091, 19.064], [3.305, 8.84, 24.04], [8.607, 1.168, 20.761], [6.803, 3.589, 24.042], [10.268, 2.647, 20.332], [4.995, 8.982, 20.438], [10.355, 9.227, 18.698], [3.305, -0.188, 22.65], [6.903, 1.357, 18.832], [8.553, 6.176, 22.94], [10.308, 7.59, 22.453], [1.546, 1.142, 20.803], [6.811, 4.039, 18.857], [10.305, 8.837, 24.041], [6.95, 9.37, 18.928], [3.306, 5.062, 22.653], [3.312, 3.938, 18.882], [5.11, 1.167, 20.762], [1.555, 6.176, 22.938], [8.739, 8.951, 20.551], [1.534, 3.671, 20.571], [6.597, 6.626, 18.832], [8.556, 7.544, 24.411], [8.555, 9.986, 24.469], [4.981, 5.131, 19.21], [3.319, 6.45, 18.906], [1.463, 6.469, 20.752], [10.306, 2.337, 22.46], [8.629, 0.006, 19.048], [8.514, 5.218, 19.039], [3.31, 2.555, 20.354], [0.545, 1.006, 14.954], [5.056, 0.926, 22.939], [3.306, 7.589, 22.455], [1.555, 4.735, 24.465], [5.055, 4.736, 24.466], [3.317, 7.803, 20.34], [1.555, 0.926, 22.941], [8.556, 2.295, 24.414], [6.674, 0.653, 14.427], [5.042, 6.477, 20.841], [8.551, 4.735, 24.468], [6.804, 5.062, 22.652], [1.535, 8.956, 20.501], [6.809, 7.59, 22.454], [1.555, 7.544, 24.409], [6.808, -0.186, 22.652], [1.556, 9.985, 24.467], [1.542, 0.011, 19.143], [10.304, 3.59, 24.044], [5.057, 3.678, 20.66], [1.896, 7.419, 16.844], [5.401, 8.395, 17.133], [8.557, 0.927, 22.943], [10.303, 5.062, 22.654], [8.493, 0.054, 16.745], [3.295, 1.126, 18.896], [5.372, 0.5, 16.999], [10.332, 7.868, 20.245], [10.166, 1.235, 12.058], [3.069, 1.622, 15.019], [6.334, 6.076, 14.595], [3.36, 8.478, 16.661], [6.023, 9.785, 15.783], [0.453, 2.972, 12.182], [1.27, 6.093, 14.52], [7.354, 8.254, 15.293], [3.498, 4.199, 14.843], [9.149, 0.818, 15.17], [3.257, 9.157, 18.54], [2.524, 5.659, 15.669], [-0.096, 1.262, 18.796], [8.547, 3.742, 20.63], [8.104, 5.734, 17.018], [10.266, 6.639, 18.818], [10.217, 4.099, 18.841], [9.981, 7.349, 16.146], [6.353, 2.977, 16.394], [4.902, 0.05, 12.602], [9.148, 10.018, 13.723]]}, "run_times": ["melt and quench of 2 cells with the learned potential PET-MAD, 64 runs (169 atoms): 2,236 to 5,344 s each on 4 vCPUs (AMD EPYC, Intel Xeon).", "r²SCAN relaxation, 127 runs (169 atoms): 127 to 1,087 s each on 16 vCPUs (AMD EPYC, Intel Xeon).", "HSE06 single point, 4 runs (169 atoms): 777 to 958 s each on 16 vCPUs (Intel Xeon)."]}